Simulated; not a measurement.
{"formula": "HfRu", "space_group": "Pm-3m", "property": "relaxed structure and ground state", "method": {"name": "BLYP", "program": "dft", "in_general": "The crystal is relaxed with density functional theory in a plane-wave PAW code, using BLYP, a GGA functional, with spin. DFT starts from a learned potential's guess (PET-MAD or PET-OMat) where that lies near the starting structure, and from the starting structure too where the guess goes far. A few collinear magnetic orders are tried wherever a moment survives, and the relaxation keeps the starting symmetry unless such an order lowers it. All this is at 0 K, for perfectly ordered crystals, without zero-point energy, spin–orbit coupling, a Hubbard U or long-range dispersion forces."}, "values": {"volume_Å3_per_atom": 17.76, "density_g_per_cm3": 13.07, "formation_energy_eV_per_atom": -0.807, "band_gap_eV": 0.0, "magnetic_order": "none"}, "structure": {"cell": {"a": 3.287}, "sites": [["Hf", "1a", 0, 0, 0], ["Ru", "1b", 0.5, 0.5, 0.5]], "relaxed_in": "BLYP", "starting_structure": "a measured one from the Crystallography Open Database", "before_relaxation": {"space_group": "Pm-3m", "cell": {"a": 3.233}, "sites": [["Hf", "1a", 0, 0, 0], ["Ru", "1b", 0.5, 0.5, 0.5]]}}, "measured": ["Measured at an unlisted temperature: a = 3.233 Å (Moscow university chemistry bulletin 27, 96, 1972; COD 1538250). The relaxed volume is 5.1% larger."], "notes_on_the_results": {"notes": ["Relaxed HfRu: space group Pm-3m, 2 atoms in the primitive cell, 17.76 Å³ per atom, 13.07 g/cm³", "Neighbours: Hf has 8 Ru at 2.85 Å and 6 Hf at 3.29 Å. Ru has 8 Hf at 2.85 Å and 6 Ru at 3.29 Å.", "Formation energy: −0.807 eV per atom, from hcp Hf (space group P6_3/mmc) and hcp Ru (space group P6_3/mmc).", "Magnetism: no moments. No lower state came from starting with parallel spins.", "Band gap (BLYP): none, so it is a metal. Its electrons could fill whole bands, but these overlap the next by at least 1.39 eV. The density of states at the Fermi level, averaged over about 0.1 eV, is 0.25 per eV per atom."]}, "run_times": {"this_calculation": ["BLYP single point, 4 runs (2 atoms): from 3 s to 5 s (both of those: 1,458 k-points, spin-polarised, light settings) on 4 vCPUs, summing to 16 s.", "BLYP relaxation, 2 runs (2 atoms): 7 s (2,916 k-points, 5 steps) and 7 s (5,488 k-points, 4 steps) on 4 vCPUs.", "BLYP single point with band energies (2 atoms, 1,372 k-points, bands at 204 k-points): 5 s on 4 vCPUs (Intel Xeon).", "Together these used 2.3 vCPU-minutes."]}}